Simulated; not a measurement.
{"formula": "BaPd2Sn2", "space_group": "C2/m", "property": "orbital make-up of the electronic states", "method": {"name": "r²SCAN, with Löwdin's projections of the states", "program": "our DFT code", "known_error": "In our tests on 61 crystals, our DFT code and VASP agreed within 0.05 eV on a centre and 1 point on a share nine times in ten, but another choice of orbitals often changes a share by 10 to 60% of itself, and typically moves a centre by 0.1 eV, or by 0.3 for an early metal's d and 0.7 for a metal's p."}, "notes": ["Our DFT code projects the states on free atoms' orbitals, made orthogonal by Löwdin's method, and our own script averages over energy, so counts and shares are approximate.", "A shell's centre is the mean energy of the middle 80% of its filled states, over all its element's atoms, and its marks are the means around their 10% and 90% points. Its count includes its share of the bonds, so a formally empty shell has one too.", "Energies are from the Fermi level, and states are counted down to −12 eV, or −17 for Ba 5p, Sn 5s and Sn 5p. A shell may have gaps between its marks, so its centre is a mean and needn't be a level. Weight in a distant band can pull a mark far out, and the centre too.", "Densities of states are of both spins, and are converged to about 5%, except beside narrow peaks and in dips. Those at the Fermi level are averaged over about 0.1 eV, so beside a steep edge they take in its tail.", "The rest of the states lies in shells that aren't named, such as most elements' outer s, or in no orbital, as between the atoms. Most metals' empty p shells aren't projected on, so their neighbours' counts and shares take in part of that weight.", "The empty d shell of Ba is projected on for the shares, and not for the counts.", "The d shell of Ba is wide enough to take in part of the neighbours' states, so its weight at the Fermi level can be too high.", "These states are calculated without spin–orbit coupling, which would split Ba 5p and Sn 5p."], "caution": "The crystal's structure or ground state is in some doubt; see the notes after the results.", "values": {"filled_shells": {"Ba 5p": {"electrons_per_atom": 6.0, "centre_eV": -13.69, "lower_mark_eV": -13.8, "upper_mark_eV": -13.3}, "Pd 4d": {"electrons_per_atom": 9.4, "centre_eV": -3.12, "lower_mark_eV": -4.3, "upper_mark_eV": -1.9}, "Sn 5s": {"electrons_per_atom": 1.6, "centre_eV": -7.35, "lower_mark_eV": -8.7, "upper_mark_eV": -2.1}, "Sn 5p": {"electrons_per_atom": 2.9, "centre_eV": -2.58, "lower_mark_eV": -5.3, "upper_mark_eV": -0.4}}, "states_at_the_fermi_level_per_eV_per_atom": 0.51, "mean_states_per_eV_per_atom_in_ranges_from_the_fermi_level": {"−1.5 to 0 eV": 0.53, "−0.3 to 0 eV": 0.52, "0 to 0.3 eV": 0.52, "0 to 1.5 eV": 0.44}, "shares_at_the_fermi_level_percent": {"Sn 5p": 47, "Ba 5d": 22, "Pd 4d": 19, "Sn 5s": 4, "the rest": 8}, "states_at_the_fermi_level_per_eV_per_atom_of_its_element": {"Ba 5d": 0.56, "Pd 4d": 0.24, "Sn 5s": 0.057, "Sn 5p": 0.6}}, "structure": {"cell": {"a": 11.585, "b": 4.746, "c": 4.94, "beta": 111.14}, "sites": [["Ba", "2a", 0, 0, 0], ["Pd", "4i", 0.2493, 0, 0.8135], ["Sn", "4i", 0.3518, 0, 0.3946]], "relaxed_in": "r²SCAN", "starting_structure": "a calculated one, made by putting other elements into a structure from the Materials Project or the Crystallography Open Database and relaxing it with the learned potential PET-OMat"}, "ground_state": {"method": "r²SCAN", "program": "our DFT code", "energy_above_hull_meV_per_atom": 7, "magnetic_order": "none"}, "notes_on_the_results": {"notes": ["Within 1.5 eV of the Fermi level the density of states, per eV and atom and averaged over about 0.1 eV, is highest (0.58) at −0.70 eV. It stays above half of that from −1.68 to +1.38 eV, which reaches beyond those 1.5 eV. Within 1.5 eV of the Fermi level it is lowest (0.25) at the upper end of that range.", "The remaining notes are on the crystal's structure and ground state.", "The crystal lies 7 meV per atom above another structure of this formula, one from OQMD in space group P2_1/m."]}, "run_times": {"this_property": ["Our DFT code, r²SCAN single point with density of states, 2 runs (5 atoms, 8×8×8 k-mesh, 3,150-point k-mesh for the density of states): 24 to 27 s each on 16 vCPUs (AMD EPYC).", "Of these, the runs added for the analysis of the shells (methods run: r²SCAN) used 6.4 vCPU-minutes.", "Of these, the runs added for the analysis of the Fermi level (methods run: r²SCAN) used 7.2 vCPU-minutes.", "A calculation may also rest on runs that weren't added for it."]}}